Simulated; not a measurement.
{"formula": "Ag6VF12", "space_group": "R-3", "property": "relaxed structure and formation energy", "method": {"name": "r²SCAN", "program": "dft", "known_error": "On oxides and halides in our tests, it missed measured formation enthalpies by 0.07 eV per atom and volumes by 1% on average. Its competing phases and elements may have used any of our builds. Put on one zero, their energies agreed within 0.13 meV per atom in nine of ten, but about one magnetic run in fifty ended in another state."}, "notes": ["The hull is built from a list of measured and predicted phases of these elements, in the same method. Most of those were relaxed by a learned potential and then loosely by DFT, which in a few left the potential's cell as it was.", "In our tests the cohesive energies of 22 transition metals missed by 0.4 eV per atom on average, and a compound carries its elements' errors in proportion.", "A label such as F1 counts that element's sites, in the structure's order.", "The formation energy is relative to fcc Ag, bcc V and F₂ molecules.", "Our list of phases has no other structure of this formula, so none was compared.", "Its gap is called direct or indirect in the zone of the magnetic cell, which is twice as large as the crystal's primitive cell and folds its bands.", "r²SCAN can choose the wrong magnetic order, or give one to a crystal that really has none."], "caution": "Some of these results are doubtful; see the notes after them.", "values": {"formation_energy_eV_per_atom": -1.76, "energy_above_hull_meV_per_atom": 17, "cohesive_energy_eV_per_atom": 3.47, "band_gap_eV": 0.14, "gap_is_direct": true, "least_direct_gap_eV": 0.14, "density_g_per_cm3": 5.41, "volume_Å3_per_atom": 14.95, "magnetic_order": "antiferromagnetic", "kind_of_order_is_decided_in_this_method": true, "net_moment_μB_per_formula_unit": 0.0, "dimensions_of_bonding": 3, "is_polar": false, "nearest_neighbours_Å": {"V–F": 1.82, "Ag–F": 2.17}, "neighbours": {"Ag": "7 F at 2.17 to 2.78 Å", "V": "6 F at 1.82 Å [VF₆ octahedron]", "F1": "4 Ag at 2.17 to 2.48 Å", "F2": "1 V at 1.82 Å and 3 Ag (1 at 2.55, 1 at 2.77 and 1 at 2.78 Å)"}, "shortest_distances_of_other_pairs_Å": {"Ag–Ag": 3.58, "Ag–V": 3.76}, "lowest_mixture_of_other_formulas": [{"formula": "AgVF6", "space_group": "R-3", "share_of_atoms": 0.421, "formation_energy_eV_per_atom": -2.557, "structure_is_from": "Alexandria"}, {"formula": "Ag3F4", "space_group": "I-42d", "share_of_atoms": 0.368, "formation_energy_eV_per_atom": -1.241, "structure_is_by_analogy": true}, {"formula": "AgF", "space_group": "P6_3/mmc", "share_of_atoms": 0.21, "formation_energy_eV_per_atom": -1.159, "structure_is_from": "our own calculations"}], "energy_above_that_mixture_meV_per_atom": 17}, "structure": {"cell": {"a": 10.059, "c": 9.726}, "sites": [["Ag", "18f", 0.0363, 0.2471, 0.6485], ["V", "3a", 0, 0, 0], ["F", "18f", 0.0169, 0.2276, 0.3947], ["F", "18f", 0.0501, 0.1683, 0.8949]], "relaxed_in": "r²SCAN", "before_relaxation": {"source": "a calculated one from the Alexandria database", "space_group": "R-3", "cell": {"a": 10.313, "c": 9.717}, "sites": [["Ag", "18f", 0.0404, 0.246, 0.6515], ["V", "3a", 0, 0, 0], ["F", "18f", 0.018, 0.2326, 0.3988], ["F", "18f", 0.0491, 0.1712, 0.8923]]}}, "notes_on_the_results": {"notes": ["A learned potential took the relaxation's first steps, and DFT finished it. Its relaxation looked for no distortion of lower symmetry, except any that an order of spins or orbitals brings. A separate calculation of its harmonic phonons, in the same method, gave an imaginary mode. That may mean that the crystal would distort at 0 K, but in a metal or a magnet it can also be only an error of that calculation. These values are for the structure as given.", "Through its 7 F, Ag shares edges with 8 Ag and 1 V, and corners with 2 Ag and 1 V. Through its 6 F, V shares edges with 6 Ag, and corners with 6 Ag.", "The AgF in the mixture lies 20 meV per atom below a measured form, which is in space group Fm-3m (COD 9008598).", "The relaxed crystal is itself among the listed phases, one from Alexandria.", "Without a U, the gap in r²SCAN of a compound with moments on an open d shell can be several times too narrow."]}, "run_times": {"relaxation_and_ground_state": ["The learned potential PET-OMat, first guess at the structure, which DFT may not use (19 atoms): 9 s on 4 vCPUs (Intel Xeon).", "r²SCAN single point, 2 runs (19 atoms): 12 s (5×5×5 k-mesh, light settings) and 30 s (54 k-points, spin-polarised) on 4 vCPUs (AMD EPYC).", "r²SCAN single point, 19 runs (spin-polarised, light settings): from 10 s to 57 s (both of those: 19 atoms, 5×5×5 k-mesh) on 16 vCPUs, summing to 10 min.", "r²SCAN relaxation, 6 runs (spin-polarised): from 25 s (19 atoms, 320 k-points, 2 steps) to 62 s (38 atoms, 162 k-points, 5 steps) on 16 vCPUs (AMD EPYC), summing to 3.7 min.", "r²SCAN single point with band energies, 2 runs (38 atoms, 162 k-points, spin-polarised): 83 s (bands at 40 k-points) and 89 s (bands at 11 k-points) on 16 vCPUs.", "Together these used 4.6 vCPU-hours."]}}